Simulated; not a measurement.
{"formula": "LiPaBr5", "space_group": "C2/c", "property": "electric field gradients and quadrupole couplings", "method": {"name": "r²SCAN+rVV10", "program": "dft", "known_error": "In our tests on 74 crystals, none a known magnet or with a U, 83 quadrupole couplings lay typically 10% from the measured ones, but small ones can be far off, and in four salts with nearly degenerate d orbitals Fe's Mössbauer splittings were mostly 1.6 to 3 times too large."}, "notes": ["The gradients are for atoms at rest. Vzz is the tensor's principal value of largest size. A coupling is the size of eQVzz/h, for the isotope's tabulated quadrupole moment Q (Stone, IAEA, INDC(NDS)-0833, 2021). A site's number counts its element's sites in the structure's order.", "Spin–orbit coupling is left out, which can move the gradients at and beside Pa. In our tests it moved some heavy elements' by next to nothing, and Bi's in Bi₂Se₃ by over half.", "The gradients are those of the magnetic state, whose order, uneven filling of the orbitals or slight distortion can give a site a gradient or an asymmetry that the structure's symmetry forbids. Where it makes a site's atoms differ, the largest is given. An NQR line leaves out the hyperfine field of that order, which would split it.", "The remaining notes are on the crystal's structure and ground state.", "Few compounds of Pa have been made, so a missing competing phase is likelier than usual.", "A partly filled 5f shell has several states in r²SCAN, and a calculation can end in one that is up to 0.1 eV per atom above the lowest, with another gap and another ranking of the magnetic orders.", "r²SCAN puts the filled 5f levels of protactinium too high and the empty ones too low, so the real gap may be much wider than r²SCAN's, as it was by 1.5 to 2 eV in our tests of three dioxides.", "With spin–orbit coupling a gap in r²SCAN+rVV10 is usually too narrow, so it needn't be nearer the real one than the gap without.", "r²SCAN+rVV10 can choose the wrong magnetic order, or give one to a crystal that really has none."], "caution": "Some of these results are doubtful; see the notes after them.", "values": {"sites": {"Li": {"Vzz_1e21_V_per_m2": -0.041, "asymmetry": 0.24, "isotope": "7Li", "quadrupole_coupling_size_MHz": 0.04, "highest_NQR_line_MHz": 0.02}, "Pa": {"Vzz_1e21_V_per_m2": null}, "Br1": {"Vzz_1e21_V_per_m2": 16.8, "asymmetry": 0.21, "Vzz_axis": "at 15° to its shortest bond (to Pa)", "isotope": "79Br", "quadrupole_coupling_size_MHz": 126, "highest_NQR_line_MHz": 63.2}, "Br2": {"Vzz_1e21_V_per_m2": 8.71, "asymmetry": 0.27, "Vzz_axis": "at 39° to its shortest bond (to Li)", "isotope": "79Br", "quadrupole_coupling_size_MHz": 65.1, "highest_NQR_line_MHz": 32.9}, "Br3": {"Vzz_1e21_V_per_m2": 8.23, "asymmetry": 0.92, "Vzz_axis": "at 36° to its shortest bond (to Li)", "isotope": "79Br", "quadrupole_coupling_size_MHz": 61.4, "highest_NQR_line_MHz": 34.7}}}, "structure": {"cell": {"a": 10.777, "b": 9.48, "c": 10.776, "beta": 117.74}, "sites": [["Li", "4e", 0, 0.1416, 0.25], ["Pa", "4c", 0.25, 0.25, 0], ["Br", "4e", 0, 0.6734, 0.25], ["Br", "8f", 0.1153, 0.3163, 0.1567], ["Br", "8f", 0.1713, 0.0309, 0.4786]], "relaxed_in": "r²SCAN+rVV10", "starting_structure": "a calculated one from the Alexandria database"}, "ground_state": {"method": "r²SCAN+rVV10", "program": "dft", "energy_above_hull_meV_per_atom": 70, "magnetic_order": "antiferromagnetic"}, "notes_on_the_results": {"notes": ["In 10²¹ V/m², Vzz comes out as +28.6 (asymmetry 0.24) at Pa. That isn't given as a value, since the f shell may be partly filled, and this calculation can't be relied on for which of its orbitals are filled.", "By Löwdin's projections, Br1's p orbital along the axis of Vzz holds 1.63 electrons, and the two across it 1.81 each on average; Br2's p orbital along the axis of Vzz holds 1.72 electrons, and the two across it 1.83 each on average; Br3's p orbital along the axis of Vzz holds 1.73 electrons, and the two across it 1.83 each on average. These counts move charge from anions to cations, so they compare only between sites with like neighbours, and to about 0.03 electron. In our tests an imbalance of under 0.2 electron followed the gradient poorly.", "Where the asymmetry is near 1, Vzz's sign and axis say little.", "The remaining notes are on the crystal's structure and ground state.", "The ground state's moments on protactinium are the spins alone, without the orbital moments that spin–orbit coupling brings. The real moments on protactinium, and their order, may be quite different, or they may vanish."]}, "run_times": {"this_property": ["r²SCAN+rVV10 single point with electric field gradients (14 atoms, 98 k-points, spin-polarised): 2.8 min on 16 vCPUs (Intel Xeon).", "r²SCAN+rVV10 single point (14 atoms, 98 k-points, spin-polarised): 97 s on 16 vCPUs (Intel Xeon).", "Together these used 71 vCPU-minutes."]}}